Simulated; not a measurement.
{"formula": "Ba4LaRu3O12", "space_group": "C2/m", "property": "band gap", "method": {"name": "HSE06, without phonons or spin–orbit coupling", "program": "dft", "known_error": "In our one test on a magnet of a 4d or 5d metal HSE06's gap was about 2 eV wider than the measured one, and in 44 magnetic insulators of 3d metals it missed by 0.7 eV on average."}, "notes": ["Whether the gap is direct is judged in the zone of the magnetic cell, which is twice as large as the crystal's primitive cell and folds its bands.", "The remaining notes are on the crystal's structure and ground state.", "r²SCAN can choose the wrong magnetic order, or give one to a crystal that really has none."], "caution": "Some of these results are doubtful; see the notes after them.", "values": {"band_gap_eV": 1.54, "gap_type": "indirect", "least_direct_gap_eV": 1.65}, "structure": {"cell": {"a": 10.269, "b": 5.965, "c": 10.655, "beta": 111.03}, "sites": [["Ba", "4i", 0.1314, 0, 0.3952], ["Ba", "4i", 0.2716, 0, 0.837], ["La", "2a", 0, 0, 0], ["Ru", "2d", 0, 0.5, 0.5], ["Ru", "4i", 0.4276, 0, 0.2462], ["O", "4i", 0.2438, 0, 0.1132], ["O", "4i", 0.3773, 0, 0.6069], ["O", "8j", 0.0113, 0.2668, 0.8435], ["O", "8j", 0.1183, 0.2689, 0.6342]], "relaxed_in": "r²SCAN", "starting_structure": "a calculated one from the Materials Project"}, "ground_state": {"method": "r²SCAN", "program": "dft", "energy_above_hull_meV_per_atom": 3, "band_gap_eV": 0.4, "magnetic_order": "antiferromagnetic"}, "notes_on_the_results": {"notes": ["HSE06 can hold up moments and open a false gap in a compound of a 4d or 5d metal that is really a metal, as many ruthenates and molybdates are.", "The remaining notes are on the crystal's structure and ground state.", "In its magnetic order, a distortion shifts atoms by up to 0.02 Å, which is averaged out in the structure that is given.", "The ground state leaves out spin–orbit coupling, which is strong on Ru, and can change or remove the moments, and with them the order and any gap."]}, "run_times": {"this_property": ["HSE06 single point with band energies (40 atoms, 12 k-points, bands at 5 k-points, spin-polarised): 2.1 min on 32 vCPUs (AMD EPYC)."]}}